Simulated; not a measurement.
{"formula": "GeSb2Se4", "space_group": "R3m", "property": "electronic permittivity and Born charges", "method": {"name": "HSE06 perturbation theory, with the ions held, on the structure from r²SCAN+rVV10", "program": "dft", "known_error": "In our tests of HSE06 on 19 crystals without moments, the electronic permittivity was typically 2% from the measured one, and at worst 35% too low."}, "notes": ["The structure's stability wasn't tested in HSE06.", "The remaining notes are on the crystal's structure and ground state.", "With spin–orbit coupling a gap in r²SCAN+rVV10 is usually too narrow, so it needn't be nearer the real one than the gap without."], "caution": "Some of these results are doubtful; see the notes after them.", "structure": {"cell": {"a": 3.984, "c": 39.616}, "sites": [["Ge", "3a", 0, 0, 0], ["Sb", "3a", 0, 0, 0.1416], ["Sb", "3a", 0, 0, 0.5708], ["Se", "3a", 0, 0, 0.2777], ["Se", "3a", 0, 0, 0.4358], ["Se", "3a", 0, 0, 0.6987], ["Se", "3a", 0, 0, 0.8572]], "relaxed_in": "r²SCAN+rVV10", "starting_structure": "a calculated one, made by putting other elements into a structure from the Materials Project or the Crystallography Open Database and relaxing it with the learned potential PET-OMat"}, "values": {"electronic_permittivity": null, "refractive_index": null, "principal_refractive_indices": null, "birefringence": null, "reflectance_below_the_gap": null, "electronic_polarisability_Å3_per_formula_unit": null, "electronic_permittivity_tensor": null, "born_charges_e": null}, "ground_state": {"method": "r²SCAN+rVV10", "program": "dft", "energy_above_hull_meV_per_atom": 45, "magnetic_order": "none"}, "notes_on_the_results": {"notes": ["The numbers that follow are only as calculated, and are too unsure to count as results. The response to a field didn't converge with the k-points of our usual mesh, and no finer one was run.", "Electronic permittivity ε∞, with the ions held: 26.38 in the plane of a and b and 16.45 along c, with a mean of 23.07. Well below the gap and above the vibrations, the mean gives a refractive index of 4.803, and the birefringence is 1.080, with the lower index for a field along c.", "Born charges in e, as means over directions, with their range over an element's sites: Ge +2.55, Sb +5.84 to +6.44, Se −5.02 to −3.06.", "Where the gap without exact exchange is narrow or closed, as it is here, HSE06's electronic permittivity can be far off.", "Spin–orbit coupling closes the gap in r²SCAN+rVV10, so these values, which leave it out, may be far off.", "The remaining notes are on the crystal's structure and ground state.", "Another structure of this formula, one from OQMD in space group R-3m, lies 15 meV per atom below the crystal.", "In r²SCAN+rVV10, a gap as narrow as this crystal's is often half the real one, or less."]}, "run_times": {"this_property": ["HSE06 single point (7 atoms, 64 k-points): 23 s on 16 vCPUs (AMD EPYC).", "HSE06 DFPT permittivity and Born charges with their ground state (7 atoms, 64 k-points): 11 min on 32 vCPUs (AMD EPYC).", "Together these used 6.1 vCPU-hours."]}}